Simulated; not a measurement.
{"formula": "VCr3Ga2C2", "space_group": "P3m1", "property": "magnetic ground state among collinear orders", "method": {"name": "r²SCAN", "program": "dft", "known_error": "On metals of V to Ni other than oxides and halides in our tests, it told rightly whether a magnet has a net moment or is an antiferromagnet in 82 of 96, made strong magnets' net moments 14% too large on average, and gave moments to 13 of 22 that have no magnetic order. Its competing phases and elements may have used any of our builds. Put on one zero, their energies agreed within 0.13 meV per atom in nine of ten, but about one magnetic run in fifty ended in another state."}, "notes": ["The moments are spins alone, and a site's is that within a sphere whose radius is about 0.4 of its atom's shortest bond.", "A label such as Cr1 counts that element's sites, in the structure's order.", "r²SCAN puts the magnetic metals Cr, Fe and Co too low in energy beside many of their compounds, so one that has been made can seem unstable, most of all where that element is among its competing phases.", "Plain r²SCAN's moments in the antiferromagnetic metals that we tested were about right where the measured ones are large, but 1 to 2 μB too high where those are about 2 μB or less. Plain r²SCAN also gives moments, small or large, to many metals that have no magnetic order."], "caution": "Some of these results are doubtful; see the notes after them.", "values": {"magnetic_order": "antiferromagnetic", "kind_of_order_is_decided_in_this_method": true, "net_moment_μB_per_formula_unit": 0.0, "site_moments_μB": {"Cr1": [1.29, -1.29], "Cr2": [1.52, -1.52], "Cr3": [1.61, -1.61], "Ga1": [0.03, -0.03], "C1": [0.11, -0.11], "C2": [0.04, -0.04]}, "list_of_orders": [{"order": "the ground state's order (spins opposed in 2/3 of the Cr1–Cr2 pairs at 2.66 Å and 1/3 of the Cr1–Cr3 pairs at 6.56 Å)", "energy_meV_per_magnetic_atom": -35}, {"order": "spins opposed in 2/3 of the Cr1–Cr2 pairs at 2.66 Å and 2/3 of the Cr1–Cr3 pairs at 6.56 Å", "energy_meV_per_magnetic_atom": -26}, {"order": "spins opposed in all of the Cr1–Cr2 pairs at 2.66 Å and all of the Cr1–Cr3 pairs at 6.56 Å", "energy_meV_per_magnetic_atom": -19.8}, {"order": "parallel spins (0.8 to 1.7 μB on Cr)", "energy_meV_per_magnetic_atom": 0}]}, "structure": {"cell": {"a": 2.893, "c": 12.664}, "sites": [["V", "1a", 0, 0, 0], ["Cr", "1a", 0, 0, 0.3283], ["Cr", "1b", "1/3", "2/3", 0.4994], ["Cr", "1b", "1/3", "2/3", 0.8257], ["Ga", "1a", 0, 0, 0.6619], ["Ga", "1b", "1/3", "2/3", 0.166], ["C", "1c", "2/3", "1/3", 0.4133], ["C", "1c", "2/3", "1/3", 0.9123]], "relaxed_in": "r²SCAN", "starting_structure": "a calculated one, made by putting other elements into a structure from the Materials Project or the Crystallography Open Database and relaxing it with the learned potential PET-OMat"}, "ground_state": {"method": "r²SCAN", "program": "dft", "energy_above_hull_meV_per_atom": 24}, "notes_on_the_results": {"notes": ["By their coarse meshes of k-points, the list's energies can be several meV off.", "Spins are opposed in 2/3 of the Cr1–Cr2 pairs at 2.74 Å and in 2/3 of the Cr1–Cr1 pairs at 2.89 Å.", "This is the lowest state found from 23 collinear starts. The list's distances and energies, per Cr, are from rougher runs with fewer k-points, on the structure relaxed from parallel spins. With the two compared states relaxed and with the full k-points, this state lies 52 meV per Cr below the state whose large Cr spins are parallel. The list leaves out further states, from −11.5 up.", "In its magnetic order, a distortion strains the crystal by up to 0.5% and shifts atoms by up to 0.04 Å, which is averaged out in the structure that is given."]}}